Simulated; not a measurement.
{"property": "capture of carriers at a defect's level", "host": "silicon", "formula": "Si", "space_group": "Fd-3m", "defect": "Sb on a site of Si next to Sb on a site of Si", "symbol": "Sb_Si–Sb_Si", "level": "(+2/+1)", "series": ["Capture at the levels of Sb_Si–Sb_Si in silicon", "Capture at the (+2/+1) level of Sb_Si in silicon, alone and with a neighbouring defect"], "method": "Every value is calculated by DFT, and not measured, in our plane-wave PAW DFT code. Each is under its method's name: the screened hybrid HSE06; DD-r²SCAN, which is r²SCAN with a share of 1/ε∞ = 0.089 of unscreened exact exchange; the middle-range hybrid HISS; or plain r²SCAN, whose gap is too narrow. The cell has 216 sites, on r²SCAN's lattice, with a shifted 2×2×2 k-mesh and smooth cutoffs centred on 300 eV (HSE06, DD-r²SCAN, HISS and r²SCAN). Each charge's start came from a search of many sites, shapes and spins in r²SCAN and HSE06, on an earlier build. HSE06 relaxed those starts. To find two states that a downhill path joins, one charge's structure is then given the other charge and relaxed. Each method relaxed both states at those spins, and followed each along the line through the minima, with closed shells kept unpolarised. Lower electronic states were searched for at both minima's structures, and not at the other points. The points take a looser SCF tolerance than the default, which moved a test's energy by under 0.2 meV. Where the carrier leaves its orbital on the defect, the difference of the two curves is extended as a straight line. Levels have Kumagai and Oba's correction (Phys. Rev. B 89, 195205), and count from that method's own band edges. Cross-sections follow Alkauskas, Yan and Van de Walle (Phys. Rev. B 90, 075202), on each method's anharmonic curves. All take HSE06's electron–phonon coupling with the bands within 26 meV of the edge, uncorrected for the cell's charge, and a point charge's Sommerfeld factor at HSE06's harmonic mean mass. That analysis is by our own code. There is no spin–orbit coupling, dispersion term, vibrational entropy or narrowing of the gap by vibrations.", "lab_check": {"result": "This kind missed most of the marks that were set before it was compared with measurements. Only its levels passed. The figures are HSE06's, mostly for Si, Ge and GaN, and no gate oxide or silicon nitride was checked.", "levels": "Passed in HSE06 and DD-r²SCAN, and missed in the other two. 55 of 57 were found, and missed by 0.13 eV on average (10% of the gap), and by up to 0.67. DD-r²SCAN's missed by 0.13, HISS's by 0.18 and r²SCAN's by 0.28. Differences within a host missed by 0.14 eV, which is 90% of their mean size, though those over 0.2 eV had the right sign in 93% of pairs. The only three in oxides (Ga₂O₃ and ZnO) were all about 0.4 eV too shallow (34 to 71% of their depth). HSE06's gaps of GaN and AlN are 8% too narrow, and the other hybrids' 5 to 16% too wide. Oxides' gaps may be further off.", "relaxation_energies": "Missed. 20 were too large by 0.17 eV on average (53% of the measured mean), as an offset and not a factor, and the other hybrids' were larger still. In GaN about 0.07 eV of that comes from how the measured ones are defined. Changes within a host were good to 28%, and those over 0.1 eV had the right sign in 96% of pairs. Ten phonon energies were 37% too low, largely as they leave out the ions beyond the cell.", "light": "Missed. All 16 energies were too low, by 0.45 eV on average (17%; DD-r²SCAN's missed by 12% and HISS's by 11%) and by up to 1.3 in ZnO, though changes over 0.2 eV within a host all had the right sign. Ten widths in GaN were within 11% on average, but their order was unreliable.", "cross_sections": "Missed badly. 30 of 44 got a value. The 16 that release under three times their relaxation energy were off by a median factor of 10, and by up to 10⁵. The other 14 were off by a median factor of about 6,000, and by up to 10¹⁰ or more, nearly all too low, as were all 7 at attractive centres.", "barriers": "Missed. The cross-sections' own had a value for only 11, which missed by 0.02 eV on average, or as much as their size. Of the 16 classical barriers on the curves, 8 were under 0.1 eV, and the rest were 0.12 to 2.3 eV. So a high barrier or a small cross-section here doesn't show that the real capture is slow."}, "known_error": "A random sample, of 69 levels of 25 defects, was repeated in HSE06 in a cell about twice as large, at one k-point. In gaps over 2 eV the levels moved by 0.3% of the gap on average, the relaxation energies by 1.5% of their mean and the barriers by 5% of theirs. In narrower gaps those were 1.3%, 7% and 27%, the last mostly in a few cases. Cross-sections typically moved under twofold, but at worst by over 10⁵ (in Ge). By the later, fuller set of those repeats, about one in nine distances between the minima, and one in seven Huang–Rhys factors, moved by 10% or more. Searching 26 crossings in all coordinates changed their barriers by about 20% of their mean, and lowered 5 by over 0.1 eV. In a small cell, VASP's HSE06 repeated 172 sums of the two relaxation energies to 0.3% of their mean in the wider gaps, and to 0.5% in the narrower. In one more it ended in another electronic state, and was 55% higher. A barrier that rests on an extended curve is rough. Searching 61 defects again, with three times the random moves, found a lower state at 7 of their 183 stable charges (4%).", "definitions": "Q is the mass-weighted distance along the straight line from the higher charge's minimum (x = 0) to the lower's (x = 1). A charge's relaxation energy is its energy at the other's structure above its own minimum. Its phonon energy is from the cell's curvature along Q about that minimum, and its Huang–Rhys factor counts the phonons in its relaxation. A barrier on the curves is the least classical energy at which the two states meet, with the carrier at its band's edge. Tunnelling or a crossing off the line can make a real activation energy far lower, and a repulsive centre's field adds to it. Marcus's is (released − λ)²/4λ, for the mean relaxation energy λ, where the two are within twofold. A capture is inverted if it releases more than the final charge's relaxation energy. Light's energies are vertical ones, between the level and that band's edge. They're given where they lie in the gap and both charges keep the carrier on the defect, and don't show that it glows. A width is at half height, for a Gaussian. It takes one vibration along the line for all those in the cell, and so is narrower than they would give wherever soft and stiff ones both take part. A cross-section is for direct capture by many phonons alone, into one final structure, and is the coefficient over √(3kT/m), with the density-of-states mass. It leaves out capture through excited or hydrogen-like states, other vibrations, Auger capture and light, so a real one can be far larger. The carrier is taken to be in its band, though many oxides trap holes by themselves. A host's atom between the sites, with an empty site beside it, has sometimes just swung aside by about 1 Å, with its bonds whole. A small v is a vacancy.", "notes_with_values_in_HSE06_unless_they_name_another_method": ["Some of these results are doubtful; see the notes after them."], "band_gap_eV": {"HSE06": 1.14, "DD-r²SCAN": 1.15, "HISS": 1.42, "r²SCAN": 0.77}, "level_above_valence_band_eV": {"HSE06": 0.89, "DD-r²SCAN": 0.85, "HISS": 1.17, "r²SCAN": 0.55}, "distance_between_the_minima_u½Å": {"HSE06": 0.39, "DD-r²SCAN": 0.42, "HISS": 0.4, "r²SCAN": 0.34}, "longest_move_of_an_atom_Å": {"HSE06": 0.02, "DD-r²SCAN": 0.03, "HISS": 0.02, "r²SCAN": 0.02}, "states": [{"charge": 2, "net_spin_μB": 0, "structure_in_HSE06": "One Sb lies on a 4-fold site of Si, with 3 Si at 2.55 Å and 1 Sb at 2.75 Å. One Sb lies on a 4-fold site of Si, with 3 Si at 2.55 Å and 1 Sb at 2.75 Å. Those two atoms are 2.75 Å apart.", "relaxation_energy_eV": {"HSE06": 0.01, "DD-r²SCAN": 0.01, "HISS": 0.01, "r²SCAN": 0.01}, "phonon_energy_meV": {"HSE06": 26, "DD-r²SCAN": 26, "HISS": 27, "r²SCAN": 27}, "Huang_Rhys_factor": {"HSE06": 0.46, "DD-r²SCAN": 0.54, "HISS": 0.53, "r²SCAN": 0.36}}, {"charge": 1, "net_spin_μB": 1, "structure_in_HSE06": "One Sb lies on a 4-fold site of Si, with 3 Si at 2.55 Å and 1 Sb at 2.79 Å. One Sb lies on a 4-fold site of Si, with 3 Si at 2.55 Å and 1 Sb at 2.79 Å. Those two atoms are 2.79 Å apart.", "relaxation_energy_eV": {"HSE06": 0.01, "DD-r²SCAN": 0.01, "HISS": 0.01, "r²SCAN": 0.01}, "phonon_energy_meV": {"HSE06": 24, "DD-r²SCAN": 23, "HISS": 24, "r²SCAN": 25}, "Huang_Rhys_factor": {"HSE06": 0.44, "DD-r²SCAN": 0.52, "HISS": 0.5, "r²SCAN": 0.35}}], "electron_capture": {"reaction": "Sb_Si–Sb_Si(+2) + e⁻ → Sb_Si–Sb_Si(+1)", "centre": "attractive", "energy_released_eV": {"HSE06": 0.24, "DD-r²SCAN": 0.29, "HISS": 0.25, "r²SCAN": 0.22}, "barrier_rests_on_an_extended_curve_in": "HSE06 and HISS", "barrier_on_the_curves_eV": {"HSE06": 1.99, "DD-r²SCAN": "not found, as too few points count", "HISS": 1.91, "r²SCAN": "not found, as too few points count"}, "Marcus's_barrier_eV": {"HSE06": 1.18, "DD-r²SCAN": 1.54, "HISS": 1.06, "r²SCAN": 1.26}, "emitted_light_eV": {"HSE06": 0.23, "DD-r²SCAN": 0.28, "HISS": 0.24, "r²SCAN": 0.22}, "its_width_at_0_K_eV": {"HSE06": 0.04, "DD-r²SCAN": 0.04, "HISS": 0.04, "r²SCAN": 0.03}, "absorbed_light_that_frees_the_carrier_eV": {"HSE06": 0.26, "DD-r²SCAN": 0.31, "HISS": 0.26, "r²SCAN": 0.23}, "no_cross_section": "No usable electron–phonon coupling was obtained."}, "hole_capture": {"reaction": "Sb_Si–Sb_Si(+1) + h⁺ → Sb_Si–Sb_Si(+2)", "centre": "repulsive", "energy_released_eV": {"HSE06": 0.89, "DD-r²SCAN": 0.85, "HISS": 1.17, "r²SCAN": 0.55}, "barrier_rests_on_an_extended_curve_in": "HSE06, DD-r²SCAN, HISS and r²SCAN", "barrier_on_the_curves_eV": {"HSE06": "over 2.5", "DD-r²SCAN": 2.4, "HISS": "over 2.5", "r²SCAN": 2.03}, "Marcus's_barrier_eV": {"HSE06": "over 2.5", "DD-r²SCAN": "over 2.5", "HISS": "over 2.5", "r²SCAN": "over 2.5"}, "emitted_light_eV": {"HSE06": 0.88, "DD-r²SCAN": 0.84, "HISS": 1.15, "r²SCAN": 0.54}, "its_width_at_0_K_eV": {"HSE06": 0.04, "DD-r²SCAN": 0.05, "HISS": 0.05, "r²SCAN": 0.04}, "absorbed_light_that_frees_the_carrier_eV": {"HSE06": 0.9, "DD-r²SCAN": 0.87, "HISS": 1.18, "r²SCAN": 0.56}, "doubts_on_the_cross_section": "In HSE06 the capture releases over three times its relaxation energy, where one vibration gives far too little, and other routes usually take over. The coupling is that of one of several orbitals of nearly the same energy, so the carrier's own may differ.", "direct_multiphonon_cross_section_at_300_K_cm²": {"HSE06": "under 1e-24", "DD-r²SCAN": "under 1e-24", "HISS": "under 1e-24", "r²SCAN": "under 1e-24"}, "in_HSE06": {"coupling_eV_per_u½Å": 0.0007, "coupling_taken_at": "Sb_Si–Sb_Si(+2)", "Sommerfeld_factor_at_300_K": 0.042}}, "agreement_between_methods": {"the_level_lies": {"in the gap's upper half": "HSE06, DD-r²SCAN, HISS and r²SCAN"}, "the_lower_barrier_on_the_curves_is": {"the electron's": "HSE06 and HISS"}, "the_electron's_capture_is": {"inverted": "HSE06, DD-r²SCAN, HISS and r²SCAN"}, "the_hole's_capture_is": {"inverted": "HSE06, DD-r²SCAN, HISS and r²SCAN"}, "range_of_λ_among_the_hybrids_as_percent_of_its_mean": 14}, "atoms_in_HSE06": {"orbital_that_takes_the_carrier": "By Löwdin's projections at x = 0.5 and one k-point, which can make like atoms differ, it has 9% on Sb1 (mostly p) and 9% on Sb2 (mostly p), and 27% on the half of the atoms that is furthest from the defect.", "bonds_and_near_distances_that_change_most_Å_from_+2_to_+1": ["Sb1–Sb2 2.748 → 2.788", "Si9–Si2 2.345 → 2.337", "Si11–Si6 2.345 → 2.337", "Si7–Si1 2.345 → 2.337", "Si8–Si5 2.345 → 2.337", "Si10–Si4 2.345 → 2.337"], "columns": "atom | place at x = 0, in Å from the defect's middle | move to x = 1, in Å | moments at x = 0 and 1, in μB", "nearest_atoms": ["Sb1 | 0.79 0.79 0.79 | 0.01 0.01 0.01 | 0.00 0.06", "Sb2 | -0.79 -0.79 -0.79 | -0.01 -0.01 -0.01 | 0.00 0.06", "Si1 | 2.19 2.19 -0.82 | 0.01 0.01 0.00 | 0.00 0.02", "Si2 | 2.19 -0.82 2.19 | 0.00 0.00 0.00 | 0.00 0.02", "Si3 | -2.19 -2.19 0.82 | 0.00 0.00 0.00 | 0.00 0.02", "Si4 | -2.19 0.82 -2.19 | -0.01 0.00 0.00 | 0.00 0.02", "Si5 | 0.82 -2.19 -2.19 | 0.00 -0.01 0.00 | 0.00 0.02", "Si6 | -0.82 2.19 2.19 | 0.00 0.00 0.00 | 0.00 0.02", "Si7 | 3.46 3.46 0.70 | 0.00 0.00 0.00 | 0.00 0.01", "Si8 | -0.70 -3.46 -3.46 | 0.00 0.00 0.00 | 0.00 0.01", "Si9 | 3.46 0.70 3.46 | 0.00 0.00 0.00 | 0.00 0.01", "Si10 | -3.46 -0.70 -3.46 | 0.00 0.00 0.00 | 0.00 0.01", "Si11 | 0.70 3.46 3.46 | 0.00 0.00 0.00 | 0.00 0.01"]}, "curves_in_HSE06": {"columns": "x | Q in u½Å | the cell's energy in eV above its own minimum, of Sb_Si–Sb_Si(+2) | of Sb_Si–Sb_Si(+1). Brackets mark a point that the curve leaves out, as one charge's electrons are changing their state there or before it, and a dash one that wasn't obtained.", "points": ["-12.24 | -4.72 | 2.648 | –", "-9.45 | -3.65 | 1.439 | –", "-6.55 | -2.53 | 0.634 | (0.720)", "-3.37 | -1.30 | 0.154 | (0.222)", "0.00 | 0.00 | 0.000 | 0.011", "0.50 | 0.19 | 0.003 | 0.003", "1.00 | 0.39 | 0.012 | 0.000", "4.65 | 1.79 | 0.246 | 0.124", "9.30 | 3.59 | 0.912 | 0.577", "14.11 | 5.45 | (1.967) | 1.401", "19.00 | 7.33 | (3.377) | 2.593"]}, "host_crystal": {"primitive_cell_Å": ["0.0000 2.7221 -2.7221", "-2.7221 -2.7221 0.0000", "0.0000 2.7221 2.7221"], "supercell_matrix": [[-3, -6, -3], [-3, 0, 3], [-3, 0, -3]], "nearest_image_Å": 16.3, "means_over_directions_in_HSE06": {"optical_permittivity": 11.22, "static_permittivity": 11.2}, "masses_of_one_band_and_valley_in_HSE06": {"electron": {"density_of_states": 0.32, "harmonic_mean": 0.26}, "hole": {"density_of_states": 0.57, "harmonic_mean": 0.22}}}, "notes_on_the_results": {"notes_with_values_in_HSE06_unless_they_name_another_method": ["In the search for starts this pair at +2 and +1 lay above its separated parts at every Fermi level, so there it isn't bound, and would last only while they can't move.", "In HSE06, DD-r²SCAN, HISS and r²SCAN the carrier's orbital reaches across much of the cell, so its values may depend on the cell's size."]}, "run_times": ["HSE06 relaxation and search for lower electronic states in our DFT code, 3 runs (216 atoms): 25 to 37 s each on one H100.", "HSE06 in our DFT code: both charges' relaxations, the points of both curves, and the searches for lower electronic states (216 atoms): 252 s on one H100.", "HSE06 relaxation of the perfect supercell, and band edges in the primitive cell, in our DFT code (216 atoms): 23 s on one H200.", "HSE06 electron–phonon couplings with the band edges in our DFT code (216 atoms): 226 s on one H100.", "DD-r²SCAN in our DFT code: both charges' relaxations, the points of both curves, and the searches for lower electronic states (216 atoms): 302 s on one H100.", "DD-r²SCAN relaxation of the perfect supercell, and band edges in the primitive cell, in our DFT code (216 atoms): 19 s on one H200.", "HISS in our DFT code: both charges' relaxations, the points of both curves, and the searches for lower electronic states (216 atoms): 238 s on one H100.", "HISS relaxation of the perfect supercell, and band edges in the primitive cell, in our DFT code (216 atoms): 29 s on one H100.", "r²SCAN in our DFT code: both charges' relaxations, the points of both curves, and the searches for lower electronic states (216 atoms): 1,827 s on 32 vCPUs (AMD EPYC 9755).", "r²SCAN relaxation of the perfect supercell, and band edges in the primitive cell, in our DFT code (216 atoms): 36 s on 32 vCPUs (AMD EPYC)."]}